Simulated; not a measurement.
{"step": "Ru(Me-amd)2(CO)2* + O* → Ru(Me-amd)(CO)2* + CH3NC(CH3)(O)NCH3*", "abbreviations": {"Me-amd": "N,N'-dimethylacetamidinate, C4H9N2"}, "face": "Ru(0001)", "about": "Part of a network of reactions for the thermal atomic layer deposition of Ru on itself. The slab was cut from the crystal at rev-vdW-DF2's lattice (a = 2.711, c = 4.276 Å), and is 6.4 Å thick, with its lowest 50% of atoms held. In rev-vdW-DF2's tests of this slab with Cl, CO and an adatom, a finer k-mesh than the energies' moved an energy of adsorption by up to 0.01 eV (0.5%), a wider cell (where the site was the same) by 0.01 eV (0.6%), and more held layers by 0.07 eV (3.3%), where the percentages are of those energies' mean size.", "method": "Plane-wave PAW DFT in our DFT code. rev-vdW-DF2 made the structures and vibrations, from starts that learned potentials proposed, and r²SCAN+rVV10, optB88-vdW and RPBE are single points on those structures. optB88-vdW is close kin to rev-vdW-DF2, so their agreement shows little, and RPBE has no dispersion, so it binds large fragments too weakly. A star marks what is adsorbed. Each fragment is alone in its cell on a clean face, where a film that grows is crowded and rough. Energies are electronic, with no zero-point energy unless they say so. The slab is Ru100, with its lowest 50 atoms held, in a cell of 1.59 nm² by 27.5 Å, with a dipole correction. Its k-mesh is 2×2 shifted for structures and 3×3 shifted for energies, which are extrapolated from a Gaussian smearing of 0.2 eV. Each energy had a search for lower electronic states. rev-vdW-DF2's also tested for a magnet, and the other methods have spin only where it found one. Wavenumbers are with the slab held still, so by the reduced mass the stretch of a bond to one of its atoms is too low, by up to about half where that atom is much the lighter. Reactants and products are each at their lowest found, and apart, from runs that aren't among those timed here. For a metal complex that any cycle doses, a whole silane, H2, O2, O3 and N2O, that is only among the forms in which it lands from the gas. Atoms count as bonded within 1.22 times the sum of their covalent radii plus 0.1 Å, and hollows of different stacking aren't told apart.", "search": "The learned potential PET-MAD began 64 scans, and refined the lowest, which it also tried at 24 other places. Another learned potential climbed from 32 copies of the lowest tops. A second search began from a low pose of Ru(Me-amd)2(CO)2* that DFT had relaxed. DFT tried 3 of the lowest paths, and a lower one may exist. Moves between sites and conformers are taken to be faster than the step. One calculator jumped between all these structures, which is the likely cause of any warning on its trajectory's energy.", "known_errors": ["Against 15 barriers of small molecules on Ru, Rh, Ir and NiAl, derived from measurements (three are those of functionals that match molecular beams, one of them RPBE), the mean absolute error was 0.41 eV (46% of the mean size) in rev-vdW-DF2, 0.50 (55%) in r²SCAN+rVV10, 0.35 (39%) in optB88-vdW and 0.16 (18%) in RPBE. On average rev-vdW-DF2 put the 7 from the gas 0.56 eV (77%) too low, the 5 splittings on the surface 0.29 eV (31%) too low and the 3 recombinations 0.28 eV (22%) too high. In rev-vdW-DF2, 29 differences between them of over 0.2 eV (0.87 on average) were 58% off, and 86% had the right sign. So rev-vdW-DF2 missed our pass mark (0.2 eV and 25%, with differences under 50% off and 85% right in sign). RPBE met it. Trends between faces are barely tested. No measured case had a halogen, a precursor or a large ligand, or was on Mo or a silicide.", "In all 26 whole reactions that were checked against tabulated enthalpies (of metal halides, carbonyls and RuO₄), all four methods put the way from the gaseous precursor to the film too far uphill, by a mean 1.6 to 1.9 eV a molecule (47% to 57% of the mean size). Their spread doesn't show this error, and how it's shared among the steps is unknown.", "A random 162 steps were searched again on PET-MAD alone, about three times as hard and from another seed. In rev-vdW-DF2 its top was over 0.1 eV lower (about 14% of a typical barrier) in 24, and that much higher in 11. Only 10 of the lower ones were converged saddles that lead to the products, and those were at most 0.5 eV lower.", "As a test of the program alone, VASP made r²SCAN+rVV10 single points on the same structures for 1099 steps of smaller fragments without spin. Its barriers differed from our DFT code's by a mean 0.004 eV (0.6% of their mean size), and by at most 0.03."], "outcome": "The top is a saddle that was converged on DFT's forces, with a negative curvature along its mode. DFT relaxations from its two sides gave the structures before and after it. Those could stop at 0.05 eV/Å, so either may be a shelf and no true minimum. It's the highest point of a path of several stages, not all of which DFT followed.", "reaction_energy_eV": {"rev-vdW-DF2": 0.58, "r²SCAN+rVV10": 0.71, "optB88-vdW": 0.7, "RPBE": 0.59, "range": "0.13 eV, 20% of their mean size (0.13 eV without RPBE)", "signs": "agree"}, "in_rev-vdW-DF2": {"apart": {"Ru(Me-amd)2(CO)2*": "Ru to 2 Ru; N to 1 Ru (×3); H to 1 Ru; N to 2 Ru; C to 1 Ru", "O*": "O to 3 Ru", "Ru(Me-amd)(CO)2*": "Ru to 3 Ru; N to 1 Ru (×2); C to 1 Ru; C to 3 Ru", "CH3NC(CH3)(O)NCH3*": "N to 2 Ru (×2); O to 1 Ru"}, "along_the_path": {"before": {"eV_against_the_top_on_the_structures_mesh": -0.45, "parting_Ru1–N12_Å": 2.13, "forming_C7–O36_Å": 1.36, "bonded": "Ru to 3 Ru; H to 1 Ru (×2); N to 2 Ru; N to 1 Ru (×3); C to 1 Ru; O to 1 Ru"}, "top": {"eV_against_the_top_on_the_structures_mesh": 0.0, "parting_Ru1–N12_Å": 2.87, "forming_C7–O36_Å": 1.38, "bonded": "Ru to 3 Ru; N to 2 Ru; N to 1 Ru (×3); H to 1 Ru; C to 1 Ru; O to 1 Ru"}, "after": {"eV_against_the_top_on_the_structures_mesh": -0.14, "parting_Ru1–N12_Å": 3.52, "forming_C7–O36_Å": 1.39, "bonded": "Ru to 3 Ru; N to 2 Ru; N to 1 Ru (×3); H to 1 Ru; C to 1 Ru; O to 1 Ru"}}, "at_the_top": {"bonds_to_the_slab_Å": {"Ru1–Ru(s)": [2.67, 2.69, 3.03], "N6–Ru(s)": [2.07, 2.16], "N12–Ru(s)": [2.04], "H14–Ru(s)": [1.96], "N21–Ru(s)": [2.1], "N27–Ru(s)": [2.17], "C34–Ru(s)": [2.04], "O36–Ru(s)": [2.02]}, "own_bonds_Å": {"C2–N6": 1.47, "N6–C7": 1.52, "C7–C8": 1.52, "C7–N12": 1.49, "N12–C13": 1.45, "C13–H14": 1.14, "C17–N21": 1.47, "N21–C22": 1.31, "C22–C23": 1.51, "Ru1–N27": 2.1, "C22–N27": 1.41, "N27–C28": 1.49, "Ru1–C32": 1.87, "C32–O33": 1.17, "Ru1–C34": 1.96, "C34–O35": 1.21, "C7–O36": 1.38}, "bader_charge_e": -1.5, "bader_charges_e": {"Ru1": 0.59, "C2": 0.29, "N6": -0.92, "C7": 1.06, "C8": 0.02, "N12": -0.91, "C13": 0.28, "C17": 0.32, "N21": -1.09, "C22": 0.92, "C23": 0.02, "N27": -0.98, "C28": 0.29, "C32": 0.8, "O33": -1.13, "C34": 0.65, "O35": -1.12, "O36": -1.01}, "work_function_eV": {"clean": 5.29, "with_it": 4.27}, "d_band_centre_of_the_bonded_atoms_when_clean_eV": -1.46, "largest_move_of_a_slab_atom_Å": 0.39, "wavenumbers_cm-1": "81i 41 61 71 79 90 96 115 121 141 147 158 162 178 179 187 201 215 230 243 247 252 272 276 283 301 305 317 353 367 373 377 412 420 427 435 452 455 483 488 503 521 535 553 586 612 629 716 766 786 883 942 989 998 1010 1034 1044 1050 1056 1065 1072 1077 1083 1088 1092 1104 1113 1170 1257 1315 1326 1347 1349 1370 1382 1383 1384 1386 1401 1411 1420 1427 1428 1436 1456 1462 1497 1499 1626 1874 2445 2643 2868 2911 2914 2917 2937 2940 2962 2973 2984 2988 2996 2999 3026 3031 3051 3091"}}, "notes": ["Whatever has over nine atoms other than H is in a wider cell than the rest. Each energy is taken against its own cell's clean slab."], "notes_on_the_results": {"doubts": ["Ru(Me-amd)(CO)2* has a ligand that touches its Ru only by another atom than the usual C, which is 2.67 Å away."]}, "run_times": ["a search for a fragment's poses with the learned potential PET-MAD (135 atoms): 962 s on 16 vCPUs (AMD EPYC).", "a search for a step's saddles with the learned potential PET-MAD, 3 runs (136 atoms): 6,974 to 7,433 s each on 16 vCPUs (AMD EPYC, Intel Xeon).", "rev-vdW-DF2 search for a saddle and its ends in our DFT code, with the learned potential PET-MAD choosing the steps, 3 runs (136 atoms): 1,806 to 11,802 s each on 16 vCPUs (AMD EPYC).", "rev-vdW-DF2 relaxation of a slab in our DFT code (100 atoms): 82 s on 16 vCPUs (AMD EPYC).", "rev-vdW-DF2 single point on a slab in our DFT code, with a search for lower electronic states, 3 runs (100 to 136 atoms): 43 to 1,249 s each on 16 vCPUs (AMD EPYC).", "r²SCAN+rVV10 single point on a slab in our DFT code, with a search for lower electronic states, 2 runs (100 to 136 atoms): 330 to 807 s each on 16 vCPUs (AMD EPYC).", "optB88-vdW single point on a slab in our DFT code, with a search for lower electronic states, 2 runs (100 to 136 atoms): 94 to 199 s each on 16 vCPUs (AMD EPYC, Intel Xeon).", "RPBE single point on a slab in our DFT code, with a search for lower electronic states, 2 runs (100 to 136 atoms): 73 to 238 s each on 16 vCPUs (AMD EPYC, Intel Xeon).", "searches for saddles and their ends with a learned potential, and not DFT (136 atoms): 34 s on one shared H100.", "rev-vdW-DF2 relaxation of a held top in our DFT code, with the learned potential PET-MAD choosing the steps (136 atoms): 953 s on 16 vCPUs (Intel Xeon).", "rev-vdW-DF2 force constants of an adsorbate by finite differences in our DFT code, 6 runs (136 atoms): 1,182 to 1,918 s each on 16 vCPUs (AMD EPYC)."]}